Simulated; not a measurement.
{"formula": "Rb2K4Co2O5", "space_group": "P4_2/mnm", "property": "Bader charges", "method": {"name": "r²SCAN+U (U = 2.3 eV on Co), with Bader's analysis of the density", "program": "our DFT code", "known_error": "In our tests on over 100 crystals, our DFT code's and VASP's mean charges of an element differed by 0.01 e in the median, and by about 0.3 e at most, in perchlorates, where our DFT code's match a calculation with all the electrons."}, "notes": ["A Bader charge is not an oxidation state: in a salt it's usually smaller, and in an alloy it also counts how the atoms share the space.", "Our own script averages the atoms' charges, and gives any maximum of the density on a bond between two like atoms of a non-metal or metalloid to those atoms.", "The remaining notes are on the crystal's structure and ground state.", "In our tests on oxides, the gap in r²SCAN with a U missed measured ones by 0.5 eV on average, and was about as often too wide as too narrow.", "r²SCAN+U can choose the wrong magnetic order, or give one to a crystal that really has none."], "structure": {"cell": {"a": 6.684, "c": 11.768}, "sites": [["Rb", "4f", 0.3147, 0.3147, 0], ["K", "4d", 0, 0.5, 0.25], ["K", "4e", 0, 0, 0.221], ["Co", "4g", 0.2043, 0.7957, 0], ["O", "2a", 0, 0, 0], ["O", "8j", 0.2167, 0.2167, 0.3589]], "relaxed_in": "r²SCAN+U (U = 2.3 eV on Co)", "starting_structure": "a calculated one from the Materials Project"}, "values": {"mean_charges_e": {"Rb": 0.8, "K": 0.8, "Co": 1.02, "O": -1.37}, "mean_basin_volumes_Å3": {"Rb": 28.1, "K": 20.1, "Co": 16.7, "O": 18.6}}, "ground_state": {"method": "r²SCAN+U", "program": "our DFT code", "energy_above_hull_meV_per_atom": 0, "magnetic_order": "antiferromagnetic"}, "run_times": {"this_property": ["Our DFT code, r²SCAN+U single point with Bader charges (26 atoms, 72 k-points, spin-polarised): 71 s on 16 vCPUs (AMD EPYC)."]}}